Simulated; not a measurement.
{"formula": "ZnTiO3", "space_group": "R-3c", "property": "infrared spectrum", "method": {"name": "r²SCAN, from the harmonic vibrations at Γ and the Born charges", "program": "dft", "known_error": "In our tests of r²SCAN on 200 measured infrared and Raman lines of 41 crystals, half of the frequencies were within 1.6% and nine in ten within 7%, soft ones worst, but no intensity was compared with a measurement."}, "notes": ["By symmetry, the optical modes are A1g + 4Eg, seen in Raman spectra alone; 3A2u + 5Eu, seen in infrared spectra alone; and 2A1u + 3A2g, seen in neither.", "Only a few kinds of bond are examined in naming a mode's motion, so it may also stretch others.", "The lines are at their harmonic, transverse frequencies, and a negative one is imaginary. Stability away from Γ wasn't calculated. Intensities are areas, averaged over directions and for a mole of the formula as it's written. A relative one has the largest as 100, and is null where symmetry forbids the line. Brackets give the direction of the field that is absorbed. Only the main shares of the kinetic energy are given.", "The remaining notes are on the crystal's structure and ground state.", "The gap in r²SCAN is typically 20 to 30% too narrow, by our tests."], "caution": "Some of these results are doubtful; see the notes after them.", "values": {"infrared_active_lines": 8, "strongest_line_cm-1": null, "as_calculated_for_the_unstable_structure": {"strongest_line_cm-1": 102, "its_intensity_km_per_mol": 3385, "total_intensity_km_per_mol": 9357, "highest_polar_longitudinal_frequency_cm-1": 748, "lines": [{"frequency_cm-1": -137, "symmetry": "A2u (∥ c)", "relative_intensity": 65, "raman_active": false, "kinetic_energy": "O 70%, Zn 21%", "motion": "stretches Ti–O"}, {"frequency_cm-1": 12, "symmetry": "A2g", "relative_intensity": null, "raman_active": false, "kinetic_energy": "Zn 98%"}, {"frequency_cm-1": 69, "symmetry": "A2u (∥ c)", "relative_intensity": 17, "raman_active": false, "kinetic_energy": "Ti 60%, Zn 38%"}, {"frequency_cm-1": 102, "symmetry": "Eu (⊥ c)", "relative_intensity": 100, "raman_active": false, "kinetic_energy": "Ti 64%, O 35%", "motion": "stretches Ti–O"}, {"frequency_cm-1": 154, "symmetry": "Eg", "relative_intensity": null, "raman_active": true, "kinetic_energy": "Zn 55%, O 45%"}, {"frequency_cm-1": 160, "symmetry": "Eu (⊥ c)", "relative_intensity": 1, "raman_active": false, "kinetic_energy": "O 62%, Zn 26%"}, {"frequency_cm-1": 271, "symmetry": "Eg", "relative_intensity": null, "raman_active": true, "kinetic_energy": "O 61%, Zn 39%"}, {"frequency_cm-1": 355, "symmetry": "Eu (⊥ c)", "relative_intensity": 41, "raman_active": false, "kinetic_energy": "O 60%, Zn 28%"}, {"frequency_cm-1": 397, "symmetry": "A1u", "relative_intensity": null, "raman_active": false, "kinetic_energy": "Ti 95%"}, {"frequency_cm-1": 401, "symmetry": "Eu (⊥ c)", "relative_intensity": 36, "raman_active": false, "kinetic_energy": "Ti 82%, O 18%", "motion": "stretches Ti–O"}, {"frequency_cm-1": 409, "symmetry": "A2g", "relative_intensity": null, "raman_active": false, "kinetic_energy": "O 98%"}, {"frequency_cm-1": 439, "symmetry": "A2u (∥ c)", "relative_intensity": 15, "raman_active": false, "kinetic_energy": "O 99%", "motion": "stretches Ti–O"}, {"frequency_cm-1": 492, "symmetry": "Eg", "relative_intensity": null, "raman_active": true, "kinetic_energy": "O 100%", "motion": "stretches Ti–O"}, {"frequency_cm-1": 515, "symmetry": "A1g", "relative_intensity": null, "raman_active": true, "kinetic_energy": "O 100%", "motion": "stretches Zn–O"}, {"frequency_cm-1": 528, "symmetry": "A1u", "relative_intensity": null, "raman_active": false, "kinetic_energy": "O 95%", "motion": "stretches Zn–O"}, {"frequency_cm-1": 554, "symmetry": "Eu (⊥ c)", "relative_intensity": 2, "raman_active": false, "kinetic_energy": "O 96%", "motion": "stretches Ti–O and Zn–O"}, {"frequency_cm-1": 558, "symmetry": "Eg", "relative_intensity": null, "raman_active": true, "kinetic_energy": "O 95%", "motion": "stretches Zn–O"}, {"frequency_cm-1": 768, "symmetry": "A2g", "relative_intensity": null, "raman_active": false, "kinetic_energy": "O 100%", "motion": "stretches Ti–O"}]}}, "structure": {"cell": {"a": 5.123, "c": 13.504}, "sites": [["Zn", "6a", 0, 0, 0.25], ["Ti", "6b", 0, 0, 0], ["O", "18e", 0.376, 0, 0.25]], "relaxed_in": "r²SCAN", "starting_structure": "a guess, made by putting other elements into a known structure and scaling its cell"}, "ground_state": {"method": "r²SCAN", "program": "dft", "energy_above_hull_meV_per_atom": 67, "magnetic_order": "none"}, "notes_on_the_results": {"notes": ["No line or strength counts as a value, since the structure is unstable.", "The Born charges, as means over directions and each element's atoms, are 2.31 for Zn, 6.77 for Ti and −3.03 for O. A line's dipole needn't follow from the mean Born charges, since their principal values run from −5.14 to −1.68 for O.", "An imaginary frequency means that in r²SCAN the crystal would distort along that vibration. Moving the atoms along the vibration at 137i cm⁻¹ would lower the space group to R3c.", "The remaining notes are on the crystal's structure and ground state.", "Another structure of this formula, one from the Materials Project in space group R-3, lies 58 meV per atom below the crystal."]}, "run_times": {"this_property": ["r²SCAN DFPT Γ-point phonons, permittivity and Born charges with their ground state (10 atoms, 162 k-points, further k-points of its own for the field's response): 20 s on 16 vCPUs (AMD EPYC)."]}}